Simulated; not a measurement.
{"formula": "CaMgTe2", "space_group": "R-3m", "property": "refractive index and optical absorption", "method": {"name": "r²SCAN+rVV10 by independent particles, moved to HSE06's gap, without excitons, local fields, phonons or spin–orbit coupling", "program": "dft", "known_error": "In our tests on 54 crystals with direct gaps over 1.2 eV, it missed the refractive index measured below the gap by 3% on average, while Abbe numbers were about a quarter too high, and absorption near the edge was often only half the measured."}, "notes": ["If p, d or f levels of Te form a band edge, spin–orbit coupling mixes them, which can brighten a weak or forbidden transition, though not one that parity forbids, and can shrink the spread between polarisations.", "The onsets share the error of HSE06's gap. In our tests on 150 semiconductors to which it gave 1 to 4 eV, HSE06 missed the measured gap by 0.3 eV on average, and was up to about 1 eV too narrow in ionic ones.", "Coordinates of k are in the reciprocal axes of the conventional cell.", "The remaining notes are on the crystal's structure and ground state.", "The gap in r²SCAN+rVV10 is typically 20 to 30% too narrow, by our tests.", "With spin–orbit coupling a gap in r²SCAN+rVV10 is usually too narrow, so it needn't be nearer the real one than the gap without."], "caution": "Some of these results are doubtful; see the notes after them.", "values": {"refractive_index_at_long_wavelengths": 2.61, "electronic_permittivity": 6.83, "refractive_index_at_589_nm": 2.83, "refractive_index_at_589_nm_by_polarisation": {"across c": 2.83, "along c": 2.85}, "birefringence_at_long_wavelengths": 0.015, "birefringence_at_589_nm": 0.025, "abbe_number": null, "onset_of_direct_absorption_at_1_per_μm_eV": 3.31, "onset_above_band_gap_eV": 0.92, "onset_of_direct_absorption_at_10_per_μm_eV": 3.57, "direct_absorption_at_589_nm_per_μm": 0, "efficiency_of_an_ideal_solar_cell_0.5_μm_thick_by_direct_absorption_percent": 1.6}, "structure": {"cell": {"a": 4.335, "c": 21.322}, "sites": [["Ca", "3a", 0, 0, 0], ["Mg", "3b", 0, 0, 0.5], ["Te", "6c", 0, 0, 0.2436]], "relaxed_in": "r²SCAN+rVV10", "starting_structure": "a calculated one from the Alexandria database"}, "ground_state": {"method": "r²SCAN+rVV10", "program": "dft", "energy_above_hull_meV_per_atom": 34, "magnetic_order": "none"}, "notes_on_the_results": {"notes": ["Every transition is moved up by 0.12 eV, which makes the least direct gap 3.24 eV, as in HSE06. The band gap in HSE06 is 2.38 eV, and without phonons nothing is absorbed between the two.", "The transition across r²SCAN+rVV10's least direct gap, at the zone-boundary point k = (0, 0.5, 1), is forbidden or nearly so: its Kane energy 2|p|²/m is under 0.01 eV. The first transition at that point whose mean Kane energy is 1 eV or more lies 0.56 eV higher.", "Some polarisation reaches 1 per μm at 3.26 eV, and at 3.35 eV all of them do, a spread of 0.09 eV. By axis, it is first reached at 3.35 eV across c and 3.26 eV along c.", "Up to 10 eV, the mean ε₂, smoothed, has a peak of 14 at 4.2 eV.", "The mean index rises by 0.1949 from 656 to 486 nm, for an Abbe number of 9.4, which doesn't count, since with phonons the crystal would absorb some of that light across its indirect gap.", "Sunlight (AM1.5G) offers 7.7 mA/cm² above the band gap of 2.38 eV, of which a film 500 nm thick on a mirror, with no reflection at its front, absorbs 0.8 by direct transitions. With only the radiative loss of a perfect absorber with that gap, a film's efficiency would be 1.6%. With so indirect a gap a real film also absorbs with a phonon's help, as silicon does, and could be far more efficient.", "Spin–orbit coupling, which is left out, narrows the least direct gap by 0.28 eV, and may move the onsets by as much."]}, "run_times": {"this_property": ["HSE06 single point with band energies (4 atoms, 108 k-points, bands at 1 k-point): 12 s on 16 vCPUs (AMD EPYC).", "r²SCAN+rVV10 single point with independent-particle optics, 2 runs (4 atoms, 196 k-points): 10 s (1 k-point for the optics, 15 empty bands) and 3.4 min (27 empty bands) on 4 vCPUs (AMD EPYC).", "Together these used 17 vCPU-minutes."]}}